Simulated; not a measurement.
{"formula": "LaCoSi3", "space_group": "I4mm", "property": "relaxed structure and formation energy", "method": {"name": "r²SCAN", "program": "dft", "known_error": "On alloys and other crystals with few anions or none in our tests, it missed measured formation enthalpies by 0.05 eV per atom and volumes by 1.5% on average."}, "notes": ["A learned potential took the relaxation's first steps, and DFT finished it. No distortion of lower symmetry was looked for, except any that an order of spins or orbitals brings, so the crystal may be unstable against one.", "The hull is built from a list of measured and predicted phases of these elements, in the same method. Most of those were relaxed by a learned potential and then loosely by DFT, which in a few left the potential's cell as it was.", "In our tests the cohesive energies of 22 transition metals missed by 0.4 eV per atom on average, and a compound carries its elements' errors in proportion.", "The states at the Fermi level are averaged over about 0.1 eV.", "A label such as Si1 counts that element's sites, in the structure's order.", "The formation energy is relative to double hcp La, ferromagnetic fcc Co (lower in r²SCAN than its usual form) and diamond Si.", "Our list of phases has no other structure of this formula, so none was compared.", "r²SCAN puts the magnetic metals Cr, Fe and Co too low in energy beside many of their compounds, so one that has been made can seem unstable, most of all where that element is among its competing phases. In our tests, the formation energies of CoSb, Co₂P, Zr₂Co, HfCo₂, FeGe, FeSi and Cr₃Si lay about 0.1 to 0.2 eV per atom above measured ones, but those of Pt's alloys with Cr or Fe (CrPt₃, FePt, FePt₃ and Fe₃Pt) lay about as far below."], "values": {"formation_energy_eV_per_atom": -0.62, "energy_above_hull_meV_per_atom": 0, "cohesive_energy_eV_per_atom": 5.15, "band_gap_eV": 0.0, "states_at_fermi_level_per_eV_per_atom": 0.37, "unenhanced_sommerfeld_coefficient_mJ_per_K2_per_mol_of_atoms": 0.87, "density_g_per_cm3": 5.6, "volume_Å3_per_atom": 16.74, "magnetic_order": "none", "dimensions_of_bonding": 3, "is_polar": true, "nearest_neighbours_Å": {"Co–Si": 2.28, "La–Si": 3.04}, "neighbours": {"La": "12 Si (4 at 3.04, 4 at 3.14 and 4 at 3.23 Å) and 5 Co at 3.31 Å", "Co": "5 Si (1 at 2.28 and 4 at 2.29 Å) and 5 La at 3.31 Å", "Si1": "1 Co at 2.28 Å, 4 Si at 2.61 Å and 4 La at 3.04 Å", "Si2": "2 Co at 2.29 Å (131° apart), 2 Si at 2.61 Å and 4 La (2 at 3.14 and 2 at 3.23 Å) [4 more Si at 2.95 Å]"}, "lowest_mixture_of_other_formulas": [{"formula": "La6Si11", "space_group": "P2_1/c", "share_of_atoms": 0.567, "formation_energy_eV_per_atom": -0.733, "structure_is_by_analogy": true}, {"formula": "CoSi", "space_group": "P2_13", "share_of_atoms": 0.333, "formation_energy_eV_per_atom": -0.479, "structure_is_from": "the Materials Project"}, {"formula": "CoSi2", "space_group": "Fm-3m", "share_of_atoms": 0.1, "formation_energy_eV_per_atom": -0.401, "structure_is_from": "the Materials Project"}], "energy_above_that_mixture_meV_per_atom": -5}, "structure": {"cell": {"a": 4.167, "c": 9.641}, "sites": [["La", "2a", 0, 0, 0], ["Co", "2a", 0, 0, 0.3428], ["Si", "2a", 0, 0, 0.5795], ["Si", "4b", 0, 0.5, 0.2434]], "relaxed_in": "r²SCAN", "before_relaxation": {"source": "a calculated one from the Materials Project", "space_group": "I4mm", "cell": {"a": 4.164, "c": 9.641}, "sites": [["La", "2a", 0, 0, 0], ["Co", "2a", 0, 0, 0.343], ["Si", "2a", 0, 0, 0.5797], ["Si", "4b", 0, 0.5, 0.2436]]}}, "notes_on_the_results": {"notes": ["The relaxed crystal is itself among the listed phases, one from the Materials Project, and the Materials Project or the COD lists a sample in its space group.", "No lower state came from starting with parallel or opposed spins."]}, "run_times": {"relaxation_and_ground_state": ["r²SCAN single point, 11 runs: from 3 s (5 atoms, 400 k-points, light settings) to 32 s (5 atoms, 400 k-points, spin-polarised, light settings) on 4 vCPUs, summing to 2.1 min.", "r²SCAN single point (10 atoms, 256 k-points, spin-polarised, light settings): 19 s on 16 vCPUs (Intel Xeon).", "r²SCAN relaxation (5 atoms, 512 k-points, 5 steps): 18 s on 4 vCPUs (AMD EPYC).", "r²SCAN single point with band energies (5 atoms, 512 k-points, bands at 284 k-points): 20 s on 4 vCPUs (Intel Xeon).", "Together these used 16 vCPU-minutes."]}}